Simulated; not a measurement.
{"formula": "ThNbC2", "space_group": "Pnma", "property": "relaxed structure and formation energy", "method": {"name": "r²SCAN", "program": "our DFT code", "known_error": "On alloys and other crystals with few anions or none in our tests, it missed measured formation enthalpies by 0.05 eV per atom and volumes by 1.5% on average. Its competing phases and elements may have used any of our builds. Put on one zero, their energies agreed within 0.13 meV per atom in nine of ten, but about one magnetic run in fifty ended in another state."}, "notes": ["A learned potential took the relaxation's first steps, and DFT finished it. No distortion of lower symmetry was looked for, except any that an order of spins or orbitals brings, so the crystal may be unstable against one.", "The values with spin–orbit coupling rest on a further run, with no atom moved. All the others leave it out. In our tests on ThN and ThTe, the coupling raised the formation energy by 0.01 eV per atom in our DFT code, but by 0.06 and 0.03 in VASP.", "The hull is built from a list of measured and predicted phases of these elements, in the same method. Most of those were relaxed by a learned potential and then loosely by DFT, which in a few left the potential's cell as it was.", "In our tests the cohesive energies of 22 transition metals missed by 0.4 eV per atom on average, and a compound carries its elements' errors in proportion.", "In our tests the cohesive energies of Th to Cm missed by up to 1 eV per atom.", "The states at the Fermi level are averaged over about 0.1 eV.", "A label such as C1 counts that element's sites, in the structure's order.", "Thorium has no stable isotope, so this crystal is radioactive."], "structure": {"cell": {"a": 6.001, "b": 3.531, "c": 11.385}, "sites": [["Th", "4c", 0.0822, 0.25, 0.1415], ["Nb", "4c", 0.4153, 0.25, 0.8939], ["C", "4c", 0.165, 0.25, 0.7532], ["C", "4c", 0.2166, 0.25, 0.4831]], "relaxed_in": "r²SCAN", "before_relaxation": {"source": "a calculated one, made by putting other elements into a structure from the Materials Project or the Crystallography Open Database and relaxing it with the learned potential PET-OMat", "space_group": "Pnma", "cell": {"a": 5.999, "b": 3.548, "c": 11.351}, "sites": [["Th", "4c", 0.0824, 0.25, 0.1403], ["Nb", "4c", 0.413, 0.25, 0.894], ["C", "4c", 0.1642, 0.25, 0.7529], ["C", "4c", 0.2206, 0.25, 0.4843]]}}, "values": {"formation_energy_eV_per_atom": -0.548, "energy_above_hull_meV_per_atom": 0, "cohesive_energy_eV_per_atom": 7.45, "band_gap_eV": 0.0, "states_at_fermi_level_per_eV_per_atom": 0.32, "unenhanced_sommerfeld_coefficient_mJ_per_K2_per_mol_of_atoms": 0.75, "density_g_per_cm3": 9.61, "volume_Å3_per_atom": 15.08, "magnetic_order": "none", "formation_energy_with_spin_orbit_eV_per_atom": -0.552, "band_gap_with_spin_orbit_eV": 0.0, "states_at_fermi_level_with_spin_orbit_per_eV_per_atom": 0.32, "dimensions_of_bonding": 3, "is_polar": false, "nearest_neighbours_Å": {"Nb–C": 2.19, "Th–C": 2.6}, "neighbours": {"Th": "7 C at 2.60 to 2.80 Å, 7 Nb at 3.37 to 3.52 Å and 6 Th (2 at 3.53, 2 at 3.80 and 2 at 3.89 Å)", "Nb": "5 C at 2.19 to 2.29 Å, 4 Nb (2 at 3.16 and 2 at 3.53 Å) and 7 Th at 3.37 to 3.52 Å [NbC₅ trigonal bipyramid]", "C1": "2 Nb at 2.20 and 2.25 Å (179° apart) and 4 Th (2 at 2.60 and 2 at 2.65 Å)", "C2": "3 Nb (2 at 2.19 and 1 at 2.29 Å) and 3 Th (1 at 2.61 and 2 at 2.80 Å)"}, "lowest_mixture_of_other_formulas": [{"formula": "Nb6C5", "space_group": "P3_112", "share_of_atoms": 0.458, "formation_energy_eV_per_atom": -0.702, "structure_is_by_analogy": true}, {"formula": "ThC", "space_group": "Fm-3m", "share_of_atoms": 0.417, "formation_energy_eV_per_atom": -0.414, "structure_is_from": "the Materials Project"}, {"formula": "ThC2", "space_group": "C2/c", "share_of_atoms": 0.125, "formation_energy_eV_per_atom": -0.393, "structure_is_from": "the Materials Project"}], "energy_above_that_mixture_meV_per_atom": -5}, "notes_on_the_results": {"notes": ["Through its 7 C, Th shares faces with 2 Th, edges with 4 Th and 7 Nb, and corners with 4 Th and 3 Nb. Through its 5 C, Nb shares edges with 7 Th and 2 Nb, and corners with 3 Th and 4 Nb (Nb–C–Nb 108 to 179°).", "The formation energy is relative to fcc Th, bcc Nb and graphite.", "Another structure of this formula, one built by analogy with a form of UNbC₂, in space group R-3m, lies 125 meV per atom above the crystal.", "No lower state came from starting with parallel or opposed spins."]}, "run_times": {"relaxation_and_ground_state": ["The learned potential PET-MAD, first guess at the structure, which DFT may not use (16 atoms): 21 s on 4 vCPUs (Intel Xeon).", "Our DFT code, r²SCAN single point, 3 runs (16 atoms): from 7 s (150 k-points, light settings) to 17 s (48 k-points, spin-polarised) on 4 vCPUs, summing to 33 s.", "Our DFT code, r²SCAN single point, 9 runs: from 8 s to 44 s (both of those: 16 atoms, 150 k-points, spin-polarised, light settings) on 16 vCPUs (Intel Xeon), summing to 3.4 min.", "Our DFT code, r²SCAN relaxation (16 atoms, 180 k-points, 6 steps): 13 s on 16 vCPUs (Intel Xeon).", "Our DFT code, r²SCAN single point with band energies (16 atoms, 210 k-points, bands at 179 k-points): 19 s on 16 vCPUs (Intel Xeon).", "Our DFT code, r²SCAN single point with density of states (16 atoms, 120 k-points, 960-point k-mesh for the density of states): 15 s on 16 vCPUs (Intel Xeon).", "Our DFT code, r²SCAN+SOC single point with density of states (16 atoms, 120 k-points, 960-point k-mesh for the density of states): 1.8 min on 16 vCPUs (Intel Xeon).", "Together these used 98 vCPU-minutes."]}}